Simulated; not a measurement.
{"formula": "AlP", "space_group": "F-43m", "property": "orbital make-up of the electronic states", "method": {"name": "r²SCAN, with Löwdin's projections of the states", "program": "our DFT code", "known_error": "In our tests on 61 crystals, our DFT code and VASP agreed within 0.05 eV on a centre and 1 point on a share nine times in ten, but another choice of orbitals often changes a share by 10 to 60% of itself, and typically moves a centre by 0.1 eV, or by 0.3 for an early metal's d and 0.7 for a metal's p."}, "notes": ["Our DFT code projects the states on free atoms' orbitals, made orthogonal by Löwdin's method, and our own script averages over energy, so counts and shares are approximate.", "A shell's centre is the mean energy of the middle 80% of its filled states, over all its element's atoms, and its marks are the means around their 10% and 90% points. Its count includes its share of the bonds, so a formally empty shell has one too.", "Energies are from the valence-band top, and states are counted down to −17 eV. A shell may have gaps between its marks, so its centre is a mean and needn't be a level. Weight in a distant band can pull a mark far out, and the centre too.", "The shares of the highest filled and the lowest empty state are means over any states that are degenerate with them. Those within 0.3 eV can differ, since a flatter band nearby can outweigh that state.", "The rest of the states lies in shells that aren't named, such as most elements' outer s, or in no orbital, as between the atoms.", "The remaining notes are on the crystal's structure and ground state.", "The gap in r²SCAN is typically 20 to 30% too narrow, by our tests."], "values": {"filled_shells": {"Al 3p": {"electrons_per_atom": 1.7, "centre_eV": null, "lower_mark_eV": null, "upper_mark_eV": -1.1}, "P 3p": {"electrons_per_atom": 4.0, "centre_eV": -2.43, "lower_mark_eV": -5.0, "upper_mark_eV": -0.7}}, "shares_within_0.3_eV_of_the_valence_band_top_percent": {"P 3p": 87, "Al 3p": 10, "the rest": 3}, "shares_within_0.3_eV_of_the_conduction_band_bottom_percent": {"Al 3p": 60, "P 3p": 2, "the rest": 38}, "shares_of_the_highest_filled_state_percent": {"P 3p": 91, "Al 3p": 7, "the rest": 3}, "shares_of_the_lowest_empty_state_percent": {"Al 3p": 62, "the rest": 38}}, "structure": {"cell": {"a": 5.479}, "sites": [["Al", "4a", 0, 0, 0], ["P", "4c", 0.25, 0.25, 0.25]], "relaxed_in": "r²SCAN", "starting_structure": "a measured one from the Crystallography Open Database"}, "ground_state": {"method": "r²SCAN", "program": "our DFT code", "energy_above_hull_meV_per_atom": 0, "magnetic_order": "none"}, "notes_on_the_results": {"notes": ["Part of Al 3p lies far down, among the s bands, which pull its lower mark down to −10.4 eV, and can pull its centre too, which comes out at −4.36 eV, so neither is given as a value."]}, "run_times": {"this_property": ["Our DFT code, r²SCAN single point with density of states (2 atoms, 8×8×8 k-mesh, 18×18×18 k-mesh for the density of states): 3 s on 4 vCPUs (AMD EPYC)."]}}